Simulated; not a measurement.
{"formula": "Ba3Ga2O6", "space_group": "I4/mmm", "property": "point defect", "of": {"defect": "O vacancy", "site": ["O", "8g", 0, 0.5, 0.0873]}, "method": {"name": "HSE06 supercell at one k-point, with the atoms held where r²SCAN left them after a search in PBEsol, and corrected for its size", "program": "VASP 6.6.1, with our DFT code for the band gap and the permittivities, and pydefect 0.10.1 for the correction", "known_error": "Seven anion vacancies' levels were 0.5 eV from measured ones on average."}, "notes": ["The remaining notes are on the crystal's structure and ground state.", "The gap in r²SCAN is typically 20 to 30% too narrow, by our tests."], "caution": "Some of these results are doubtful; see the notes after them.", "structure": {"cell": {"a": 3.962, "c": 21.65}, "sites": [["Ba", "2a", 0, 0, 0], ["Ba", "4e", 0, 0, 0.182], ["Ga", "4e", 0, 0, 0.3947], ["O", "4e", 0, 0, 0.3084], ["O", "8g", 0, 0.5, 0.0873]], "relaxed_in": "r²SCAN", "starting_structure": "a calculated one from the Open Quantum Materials Database"}, "values": {"host_band_gap_eV": 2.42, "stable_charges": [2, 1, 0], "further_charges_may_be_stable": true, "transition_levels": [{"charges": "+2/+1", "above_valence_band_eV": 2.35, "below_conduction_band_eV": 0.07, "kind": "shallow donor"}, {"charges": "+1/0", "above_valence_band_eV": 2.4, "below_conduction_band_eV": 0.02, "kind": "shallow donor"}]}, "ground_state": {"method": "r²SCAN", "program": "our DFT code", "energy_above_hull_meV_per_atom": 80, "magnetic_order": "none"}, "notes_on_the_results": {"notes": ["The perfect crystal gains by a distortion that a defect or a carrier set off in another calculation, so it is probably unstable at 0 K, and these numbers are for the undistorted form.", "Charges from +2 to 0 were calculated, in a supercell of 99 atoms whose images lie 11.9 Å apart. There, at one mean-value k-point, away from Γ, VASP relaxed seven defect structures with PBEsol, and then, with r²SCAN, the best at each charge that the defect held. A relaxation stops, often at its first step in the second functional, once it is predicted to gain under 4 meV more in the first or 8 meV in the second, and that gain is counted. One that runs out of steps may have up to 50 meV left. The size correction (after Kumagai and Oba) uses a static permittivity of 13 to 21 by axis. Of two sites it is on the one that is lowest at a charge of +2, by 1.67 eV in PBEsol. Its other charges were started only there, and on another site its levels may differ.", "VASP then ran HSE06 on two of the defect's structures and on the perfect cell, with the atoms held. Those are the states that were stable in r²SCAN or might become so, and the hybrid hasn't tested any other charge. The valence-band top is the perfect cell's highest level, moved by r²SCAN's step from its k-point to the true top, and the gap of 2.4 eV is HSE06's by our DFT code.", "As the Fermi level rises through the gap, the defect's charge goes from +2 to +1, then 0. (+2/+1) is shallow: no deeper state of its electron was found, and a hydrogen-like model with a calculated band mass of 0.39 free-electron masses binds it by roughly 0.067 eV. (+1/0) is shallow: no deeper state of its electron was found, and a hydrogen-like model with a calculated band mass of 0.39 free-electron masses binds it by roughly 0.017 eV. No negative state was found to be stable in the gap.", "Counting from the valence-band top, the study from r²SCAN's energies, in the same gap, has (+2/+1) shallow, about 0.067 eV from the conduction-band bottom by a hydrogen-like model; (+1/0) shallow, about 0.017 eV from the conduction-band bottom by a hydrogen-like model.", "At a charge of +2, its 2 nearest Ga (at first 2.02 Å away) move about 0.35 Å outwards.", "In HSE06 some of the charge is in a band at a charge of +1, so that state is left out.", "No run was made at a negative charge, since the search stops where PBEsol shows no level of the defect's own for more electrons, so such a state isn't ruled out.", "These further numbers aren't settled. A state at a charge of +1 isn't counted, since some of the charge is in a band. If it is counted, then by HSE06's own states, at +2 and +1, (+2/+1) lies 0.31 eV inside the conduction band. The energy of so spread an electron depends on the cell. At its one k-point, the perfect crystal's lowest empty level lies 0.28 eV above the conduction-band bottom, and the electron gains up to 0.09 eV by exchange with itself.", "A shallow level's depth isn't the hybrid's own, since the model takes its mass and permittivity from the study in r²SCAN. HSE06 often makes so wide a gap too narrow, by a few tenths of an eV or, in the widest, by over 2 eV, so levels may lie further from one edge or both than is given, and one just inside the true gap may be missed."]}, "run_times": {"this_property": ["Our DFT code, r²SCAN single point (11 atoms, 64 k-points): 5 s on 4 vCPUs (AMD EPYC 9R45).", "Our DFT code, HSE06 single point with band energies (11 atoms, 147 k-points, bands at 2 k-points): 77 s on 16 vCPUs (AMD EPYC).", "Our DFT code, r²SCAN single point with band energies (11 atoms, 144 k-points, bands at 4 k-points): 8 s on 4 vCPUs (Intel Xeon 6975P-C).", "Our DFT code, r²SCAN DFPT Γ-point phonons, permittivity and Born charges with their ground state (11 atoms, 100 k-points, further k-points of its own for the field's response): 22 s on 16 vCPUs (AMD EPYC).", "pydefect, finite-size charge corrections, 7 runs: 2 to 4 s each on 4 vCPUs, summing to 23 s.", "Its runs, timed or not, include those on the perfect crystal, and the semilocal search for the defect's structures."]}}